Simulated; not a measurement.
{"formula": "C11H11ClN2O4", "space_group": "P2_1", "property": "refractive index and optical absorption", "method": {"name": "r²SCAN+rVV10 by independent particles, moved to HSE06's gap, without excitons, local fields, phonons or spin–orbit coupling", "program": "dft", "known_error": "In our tests on three crystals of molecules or rare-gas atoms the refractive index was 6 to 9% too high, partly because their relaxed cells are denser than the measured ones."}, "notes": ["Local fields, which are strong in a molecule or a molecular ion, would lower the index most along its bonds, and can halve the birefringence, though they hardly changed a carbonate's.", "The onsets rest on HSE06's gap, which is too narrow in such crystals, and leave out excitons, which lower a real edge and so take back much of that error, or reverse it. In our two tests, that gap lay 0.3 and 0.4 eV above the measured edge of absorption.", "Coordinates of k are in the reciprocal axes of the conventional cell.", "The remaining notes are on the crystal's structure and ground state.", "In a crystal of molecules, the gap in r²SCAN+rVV10 was typically 35 to 45% narrower than by G₀W₀ in our tests."], "structure": {"cell": {"a": 9.061, "b": 4.678, "c": 12.879, "beta": 94.4}, "sites": [["C", "2a", 0.0409, 0, 0.118], ["C", "2a", 0.0978, 0.3342, 0.8568], ["C", "2a", 0.1507, 0.589, 0.5083], ["C", "2a", 0.1514, 0.5144, 0.7009], ["C", "2a", 0.1992, 0.5238, 0.4111], ["C", "2a", 0.2011, 0.4362, 0.5965], ["C", "2a", 0.2422, 0.5099, 0.8727], ["C", "2a", 0.3009, 0.3042, 0.4048], ["C", "2a", 0.2996, 0.2103, 0.5875], ["C", "2a", 0.3505, 0.1443, 0.4916], ["C", "2a", 0.3626, 0.3249, 0.9264], ["H", "2a", 0.073, 0.7627, 0.5154], ["H", "2a", 0.0733, 0.6947, 0.696], ["H", "2a", 0.1027, 0.1299, 0.8972], ["H", "2a", 0.1537, 0.6215, 0.1081], ["H", "2a", 0.1595, 0.6419, 0.3422], ["H", "2a", 0.226, 0.6987, 0.9204], ["H", "2a", 0.2552, 0.9401, 0.0925], ["H", "2a", 0.3346, 0.0812, 0.655], ["H", "2a", 0.4277, -0.0292, 0.4836], ["H", "2a", 0.4538, 0.2568, 0.7903], ["H", "2a", 0.4673, 0.56, 0.1025], ["O", "2a", 0.0405, 0.2634, 0.1141], ["O", "2a", 0.0882, 0.2739, 0.7474], ["O", "2a", 0.276, 0.5883, 0.7705], ["O", "2a", 0.3621, 0.2829, 0.0216], ["N", "2a", 0.16, 0.8386, 0.1067], ["N", "2a", 0.4585, 0.2063, 0.8665], ["Cl", "2a", 0.3709, 0.2279, 0.2861]], "relaxed_in": "r²SCAN+rVV10", "starting_structure": "a measured one from the Crystallography Open Database"}, "values": {"refractive_index_at_long_wavelengths": 1.72, "electronic_permittivity": 2.94, "refractive_index_at_589_nm": 1.75, "refractive_index_at_589_nm_by_polarisation": {"at 22° from a": 1.66, "along b": 1.71, "at 18° from c": 1.87}, "birefringence_at_long_wavelengths": 0.188, "birefringence_at_589_nm": 0.207, "abbe_number": 33, "onset_of_direct_absorption_at_1_per_μm_eV": 5.17, "onset_above_band_gap_eV": 0.23, "onset_of_direct_absorption_at_10_per_μm_eV": 5.34, "direct_absorption_at_589_nm_per_μm": 0, "efficiency_of_an_ideal_solar_cell_0.5_μm_thick_by_direct_absorption_percent": 0.0}, "ground_state": {"method": "r²SCAN+rVV10", "program": "dft", "energy_above_hull_meV_per_atom": 255, "magnetic_order": "none"}, "notes_on_the_results": {"notes": ["Every transition is moved up by 1.05 eV, which makes the least direct gap 5.00 eV, as in HSE06. The band gap in HSE06 is 4.94 eV, and without phonons nothing is absorbed between the two.", "The transition across r²SCAN+rVV10's least direct gap, at a point near k = (0, 0.43, 0.5), is weak: its Kane energy 2|p|²/m is 0.05 eV, as a mean over polarisations. That is summed over the 2 transitions within about 0.03 eV of the lowest. The first transition at that point whose mean Kane energy is 1 eV or more lies 0.60 eV higher.", "Some polarisation reaches 1 per μm at 5.05 eV, and at 5.17 eV all of them do, a spread of 0.12 eV. The first polarisation lies along b and the last at 42° from a, 90° apart. In between, the strongest absorption falls back to 1.1 per μm, at 5.16 eV.", "Up to 12 eV, the mean ε₂, smoothed by 0.1 eV, has peaks of 3.6 at 5.7 eV, 3.6 at 6.3 eV, 1.9 at 7.2 eV and 2.0 at 10.3 eV.", "The remaining notes are on the crystal's structure and ground state.", "Its volume ends 7% smaller than in the measured structure from which it began. The calculation leaves out thermal and zero-point expansion."]}, "run_times": {"this_property": ["HSE06 single point with band energies (58 atoms, 12 k-points, bands at 8 k-points): 2.0 min on 16 vCPUs (Intel Xeon).", "r²SCAN+rVV10 single point with independent-particle optics (58 atoms, 30 k-points, 232 bands, k·p interpolation between the k-points): 33 s on 16 vCPUs (AMD EPYC).", "r²SCAN+rVV10 single point with independent-particle optics (58 atoms, 30 k-points, 1 k-point for the optics, 86 empty bands): 32 s on 16 vCPUs (AMD EPYC).", "Together these used 50 vCPU-minutes."]}}